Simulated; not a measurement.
{"formula": "CaMg(AsO4)F", "space_group": "C2/c", "property": "point defect", "of": {"defect": "interstitial H"}, "method": {"name": "r²SCAN supercell at one k-point, searched from several starting structures in PBEsol, relaxed in VASP, given its energies by single points in our DFT code, corrected for its size, and set against HSE06's band edges", "program": "VASP 6.6.1 for the supercells' structures, with our DFT code for their energies, our DFT code for the band edges and the permittivity, and pydefect 0.10.1 for the correction", "known_error": "This sort of defect wasn't checked systematically, but donors' levels deeper than 0.1 eV were 0.4 eV from measured ones on average, and anion vacancies' 0.6 eV; formation energies were 0.5 eV off for Schottky and Frenkel pairs, nearly all in halides, and a like calculation of neutral oxygen vacancies was 0.8 eV off. All those tests but the oxygen vacancies' had VASP's energies for the supercells, and not our DFT code's. The cells weren't relaxed again in our DFT code, which would usually change the energies only slightly. A capture's relaxation and emission peak are more sensitive to that."}, "notes": ["Charges from +1 to −1 were calculated, in a supercell of 80 atoms whose images lie 10.0 Å apart. There, at one mean-value k-point, away from Γ, VASP relaxed eleven defect structures with PBEsol, and then, with r²SCAN, the best at each charge that the defect held. A relaxation stops, often at its first step in the second functional, once it is predicted to gain under 4 meV more in the first or 8 meV in the second, and that gain is counted. One that runs out of steps may have up to 50 meV left. The size correction (after Kumagai and Oba) uses a static permittivity of 7.9 to 15.1 by axis.", "Only its likeliest places were calculated, so a lower one may have been missed. Only the nearest neighbours are listed, so longer bonds may be left out. HSE06 often makes so wide a gap too narrow, by a few tenths of an eV or, in the widest, by over 2 eV, so levels may lie further from one edge or both than is given, and one just inside the true gap may be missed. The edges' error also passes into the formation energies of charged states, and of those with a shallow or localised carrier.", "The remaining notes are on the crystal's structure and ground state.", "The gap in r²SCAN is typically 20 to 30% too narrow, by our tests."], "values": {"host_band_gap_eV": 6.32, "stable_charges": [1, -1], "transition_levels": [{"charges": "+1/-1", "above_valence_band_eV": 4.49, "below_conduction_band_eV": 1.83}], "formation_energy_with_fermi_level_at_valence_band_top_eV": {"+1": -2.32, "0": 2.5, "-1": 6.65}, "formation_energy_with_fermi_level_in_mid_gap_eV": 0.84, "growth_for_these_energies": {"favours_the_defect": "most", "chemical_potentials_from_elements_at_0_K_eV": {"H": -0.71}, "in_equilibrium_with": ["H₂ gas at 1000 K and 1 bar"]}, "capture_of_a_carrier": {"charge_before": -1, "captures": "hole", "zero_phonon_line_eV": 4.15, "relaxation_energy_eV": 1.68, "mean_phonon_energy_meV": 55, "huang_rhys_factor": 30.7, "classical_barrier_to_nonradiative_capture_eV": 0.9, "emission_peak_if_radiative_eV": 2.46, "emission_width_at_300_K_eV": 0.81}}, "structure": {"cell": {"a": 6.698, "b": 8.944, "c": 7.066, "beta": 113.42}, "sites": [["Ca", "4e", 0, 0.3322, 0.25], ["Mg", "4a", 0, 0, 0], ["As", "4e", 0, 0.6787, 0.25], ["O", "8f", 0.1133, 0.2151, 0.6203], ["O", "8f", 0.179, 0.438, 0.9231], ["F", "4e", 0, 0.0818, 0.25]], "relaxed_in": "r²SCAN", "starting_structure": "a measured one from the Crystallography Open Database"}, "ground_state": {"method": "r²SCAN", "program": "our DFT code", "energy_above_hull_meV_per_atom": 0, "magnetic_order": "none"}, "notes_on_the_results": {"notes": ["Aligned by the mean electrostatic potential, HSE06's valence-band top lies 0.83 eV below r²SCAN's, and its conduction-band bottom 0.39 eV above r²SCAN's, whose gap is 5.10 eV with the supercell's settings. Unless it is said below, a deep level stays put while those edges move, so its depth changes by that edge's shift.", "The formation energies and levels are from single points in our DFT code with r²SCAN, at the same k-point, on the structures that VASP relaxed: the perfect cell's and the defect's at charges of +1, 0 and −1. The elements' energies are our DFT code's too, as the chemical potentials are. The structures, the spins, the orbitals that decide which states count and the relaxation that follows a capture are VASP's. So are r²SCAN's own gap and band edges above, and the energy by which the perfect crystal traps a carrier, which therefore compares only roughly with the energies here.", "The level (+1/−1) takes more than one electron at once (negative U), and there the charge 0 lies 0.34 eV higher.", "At a charge of +1, it has 1 O at 1.12 Å. At a charge of −1, it has 1 O at 0.98 Å, and one O atom has moved 1.2 Å towards it.", "At a charge of −1 the defect can capture a hole from the valence-band top, which frees 4.15 eV. The atoms then move, by 4.8 amu^½ Å in mass-weighted distance, and give 1.68 eV to phonons, so the emission peaks at 2.46 eV. Of that relaxation, 0.46 eV is the correction for the cell's size, mostly for the ions' polarisation beyond it. The motion and its forces are only those within the cell. By the forces that set off that motion, the phonons' mean energy is 55 meV, and so the Huang–Rhys factor is 31. That makes the band 0.72 eV wide at half its height in the cold, and 0.81 eV at 300 K. The two states' parabolas cross 0.90 eV up, which is the classical barrier to capture without light. Any error in HSE06's gap passes into these energies. This capture is at the level (0/−1), 4.15 eV above the valence-band top and 2.17 eV below the conduction-band bottom. That isn't among the levels above, since the state at a charge of 0 misses being stable by 0.34 eV where it comes nearest. In that state, with one unpaired electron and 81% of the atoms' spin on one As and two O, it has 1 O at 1.02 Å, and one O atom has moved 0.9 Å towards it. Stiff modes rule the phonons' mean energy, so the Huang–Rhys factor is a lower bound. The hole is taken from its band's edge, though by this method it first traps itself in this crystal, by 1.13 eV, which would lower the zero-phonon line by as much. In our tests in GaN, this method's emission peaks were 0.15 to 0.9 eV too low.", "In r²SCAN the lowest state at a charge of −1 came from the proton's own structure, and lies 0.30 eV below the best from the other starting structures.", "H is bonded at −1 as it is at +1, so it isn't a hydride there, and the two electrons are on the host.", "H₂ is taken as no richer than at 1000 K and 1 bar, and all else is at 0 K. Steam and hydrogen's other gaseous compounds are counted only as solids at 0 K, so in a crystal that hydrogen reduces easily the true formation energy is higher. With the Fermi level less than 2.32 eV above the valence-band top its energy is below zero, so it would form until it had pushed the Fermi level back."]}, "run_times": {"this_property": ["Our DFT code, r²SCAN single point, 5 runs: from 9 s (16 atoms, 48 k-points) to 4.8 min (81 atoms, 1 k-point, spin-polarised) on 4 vCPUs, summing to 11 min.", "Our DFT code, HSE06 single point (16 atoms, 30 k-points): 32 s on 16 vCPUs (AMD EPYC).", "Our DFT code, r²SCAN single point with band energies (16 atoms, 120 k-points, bands at 4 k-points): 16 s on 4 vCPUs (AMD EPYC).", "Our DFT code, r²SCAN DFPT Γ-point phonons, permittivity and Born charges with their ground state (16 atoms, 48 k-points, further k-points of its own for the field's response): 23 s on 16 vCPUs (AMD EPYC).", "pydefect, finite-size charge corrections, 13 runs: 2 to 4 s each on 4 vCPUs, summing to 31 s.", "Its runs, timed or not, include those on the perfect crystal, and any on an element, but not those behind its hull of competing phases."]}}